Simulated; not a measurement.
{"formula": "Lu2V2O7", "space_group": "P1", "property": "magnetic ground state among collinear orders", "method": {"name": "r²SCAN+U (U = 1 eV on V)", "program": "dft", "known_error": "On oxides and halides with a U in our tests, it told rightly whether a magnet has a net moment or is an antiferromagnet in 158 of 184, missed measured ordered moments by 0.3 μB on average, and gave an order to 10 of 11 that really have none. Its competing phases and elements may have used one too. Put on one zero, their energies agreed within 0.13 meV per atom in nine of ten, but about one magnetic run in fifty ended in another state."}, "notes": ["The moments are spins alone, and a site's is that within a sphere whose radius is about 0.4 of its atom's shortest bond.", "A label such as V4 counts that element's sites, in the structure's order.", "The crystal's structure is within 0.1 Å of space group P-1.", "In our tests on oxides, the gap in r²SCAN with a U missed measured ones by 0.5 eV on average, and was about as often too wide as too narrow.", "With a U, an order of the d orbitals can distort a crystal far more than it really does."], "caution": "Some of these results are doubtful; see the notes after them.", "structure": {"cell": {"a": 5.667, "b": 7.197, "c": 8.057, "alpha": 84.3, "beta": 81.08, "gamma": 70.83}, "sites": [["Lu", "1a", 0, 0, 0], ["Lu", "1a", 0.0175, 0.4924, 0.5005], ["Lu", "1a", 0.6219, 0.8105, 0.8109], ["Lu", "1a", 0.64, 0.3031, 0.3127], ["V", "1a", 0.0523, 0.4843, 0.0976], ["V", "1a", 0.0926, 0.9655, 0.5633], ["V", "1a", 0.5417, 0.3391, 0.7522], ["V", "1a", 0.5778, 0.8231, 0.2194], ["O", "1a", 0.2412, 0.9524, 0.7467], ["O", "1a", 0.2643, 0.4499, 0.2603], ["O", "1a", 0.3076, 0.4206, 0.9065], ["O", "1a", 0.3347, 0.8804, 0.4043], ["O", "1a", 0.3751, 0.8512, 0.0591], ["O", "1a", 0.3978, 0.3476, 0.5732], ["O", "1a", 0.7085, 0.0951, 0.8165], ["O", "1a", 0.709, 0.5104, 0.7255], ["O", "1a", 0.7201, 0.0097, 0.2338], ["O", "1a", 0.7596, 0.5721, 0.3053], ["O", "1a", 0.8716, 0.737, 0.0092], ["O", "1a", 0.9143, 0.2884, 0.0838], ["O", "1a", 0.9286, 0.7866, 0.5938], ["O", "1a", 0.9301, 0.2119, 0.4943]], "relaxed_in": "r²SCAN+U (U = 1 eV on V)", "starting_structure": "a calculated one from the Alexandria database"}, "values": {"magnetic_order": "ferromagnetic", "kind_of_order_is_decided_in_this_method": false, "net_moment_μB_per_formula_unit": 2.0, "magnetisation_T": 0.15, "site_moments_μB": {"V4": 0.95, "V3": 0.27, "V1": 1.26, "V2": 0.61, "O4": -0.11, "O3": -0.09}, "list_of_orders_from_another_structure_or_filling": [{"order": "parallel spins", "energy_meV_per_magnetic_atom": 0}, {"order": "spins opposed in none of the V–V pairs at 3.26 Å, none at 3.56 Å, all at 4.72 Å, all at 4.75 Å and all at 5.70 Å", "energy_meV_per_magnetic_atom": 1.0}, {"order": "spins opposed in none of the V–V pairs at 3.26 Å, none at 3.56 Å, none at 4.72 Å, all at 4.75 Å and none at 5.70 Å", "energy_meV_per_magnetic_atom": 1.3}, {"order": "spins opposed in none of the V–V pairs at 3.26 Å, none at 3.56 Å, all at 4.72 Å, none at 4.75 Å and all at 5.70 Å", "energy_meV_per_magnetic_atom": 1.9}, {"order": "spins opposed in none of the V–V pairs at 3.26 Å, all at 3.56 Å, all at 4.72 Å, half at 4.75 Å and none at 5.70 Å", "energy_meV_per_magnetic_atom": 104}]}, "measured": ["Measured on Lu2V2O7 (Fd-3m): net moment 0.176 μB/atom (at 5 K, by magnetisation measurements, on a polycrystal).", "Measured on Lu2V2O7 (pyrochlore, Fd-3m): saturation moment per atom 0.169 μB (4.2 K)."], "ground_state": {"method": "r²SCAN+U", "program": "dft", "energy_above_hull_meV_per_atom": 58}, "notes_on_the_results": {"notes": ["By their coarse meshes of k-points, the list's energies can be several meV off.", "The runs in the list of orders had another structure, spin state or filling of the orbitals than the ground state, so their energies don't measure the coupling of its spins.", "The crystal's relaxation began in space group C2/m with 11 atoms in the primitive cell, and didn't keep that symmetry.", "Another structure of this formula, one from the Materials Project in space group Fd-3m, lies 23 meV per atom below the crystal.", "The magnetic order is undecided, since the lowest states are too close to rank with confidence. One of them has opposed spins and no net moment, and the values are for another. The pairs that O bridges at over 140° are V–O–V at 3.56 Å (172°) and 3.58 Å (173°).", "This is the lowest state found from 16 collinear starts. The list's distances and energies, per magnetic atom, are from rougher runs with fewer k-points, on the structure to which parallel spins first relaxed. With the two compared states relaxed and with the full k-points, the best other state (spins opposed in half of the pairs at 3.26 Å, none at 3.56 Å, half at 4.72 Å, 1/4 at 4.75 Å and all at 5.70 Å) lies 1.0 meV per magnetic atom higher. The best other state turns over less often than the simplest orders do, as with two layers up and two down. Against parallel spins, one of the simplest lies at +32 meV per magnetic atom with the full k-points, and any that had only a rougher run may lie lower. The gap depends on the order: in r²SCAN+U and on the same k-points, another state, with opposed spins and no net moment, has a gap that is 0.13 eV wider. In the rougher runs, an opposed order at +3.9 meV per magnetic atom has a gap in r²SCAN+U that is 0.25 eV wider than parallel spins'. The list leaves out further states, from +2.2 up. The atoms that count as magnetic here are 3/4 of the V.", "Parallel spins gain 31 meV per magnetic atom by a distortion that changes the crystal's symmetry, to which an opposed order led, and the comparison allows for that.", "The electrons with a U may settle in several states, and this is the lowest that a search found in this cell. The orbitals with a U have less symmetry than the starting structure, and the atoms were free to follow."]}}